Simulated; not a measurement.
{"formula": "YAlTe2", "space_group": "Pm", "property": "phonon spectrum", "method": {"name": "harmonic phonons by finite displacements in r²SCAN+rVV10", "program": "The DFT code for the forces and phonopy 4.13 for the interpolation, with our own scripts for the force constants and sums", "known_error": "In our tests on crystals that r²SCAN makes metals without moments, the entropy at 298 K was typically 2% from the measured one and at worst 13% too low (13 crystals), the highest optical frequency at Γ, without any longitudinal shift, typically 4% and at worst 14% (14), and the zone's boundary wasn't tested."}, "notes": ["The force constants are from frozen waves at 8 distinct wavevectors, on a superlattice that is at least 8 Å across.", "The band gap in r²SCAN+rVV10 is too small for Born charges, so the LO–TO splitting is left out near Γ, and the top of each band of modes may be too low. So may the highest frequency, and any gap between the bands may be too wide or not be real.", "On a superlattice under 10 Å across the displacements may be off by 5% or more, since it has few of the long waves on which they rest.", "The sums over the modes are given whether or not the crystal survives to each temperature, and leave out anharmonicity and thermal expansion.", "The k-points can move a metal's low modes far: in our tests a denser mesh raised one by half in one metal, and made a large imaginary one real in another.", "An instability that the Fermi surface causes between the calculated wavevectors could be missed, as could a weak one to a uniform strain.", "The Debye temperature is that of a Debye spectrum with the same mean frequency, and can lie far from the usual one, which rests on the sound waves.", "The dispersion's lines are in the reciprocal axes of the conventional cell, and run from Γ up to the wave that doubles the primitive cell. A point with * is interpolated, which is least sure for the lowest branches, and can make a real mode imaginary. On a superlattice under 10 Å across, a low mode with * can be off by half or more, as one was in our test of HfVGe. Without the LO–TO splitting, its longitudinal modes may be too low at ζ = 0, and any interpolated point is less sure.", "Wavevectors q are in the reciprocal axes of the conventional cell.", "The values leave out spin–orbit coupling."], "caution": "Some of these results are doubtful; see the notes after them.", "structure": {"cell": {"a": 4.261, "b": 4.252, "c": 6.21, "beta": 109.81}, "sites": [["Y", "1a", 0, 0, 0], ["Al", "1b", 0.2663, 0.5, 0.384], ["Te", "1a", 0.715, 0, 0.4076], ["Te", "1b", 0.4199, 0.5, 0.8376]], "relaxed_in": "r²SCAN+rVV10", "starting_structure": "a calculated one from the Alexandria database"}, "values": {"has_imaginary_modes": false, "highest_frequency_cm-1": 311, "optical_frequencies_at_gamma_cm-1": [78, 81, 117, 138, 145, 154, 164, 213, 302], "frequencies_at_zone_boundary_cm-1": {"q = (0, 0, 1/2)": [58, 61, 64, 68, 90, 110, 134, 145, 149, 165, 213, 311], "q = (0, 1/2, 1/2)": [61, 83, 99, 104, 107, 122, 132, 145, 151, 162, 269, 309], "q = (1/2, 1/2, 0)": [65, 78, 85, 93, 101, 107, 121, 127, 155, 161, 222, 297], "q = (1/2, 1/2, 1/2)": [73, 77, 80, 96, 103, 106, 119, 132, 158, 164, 220, 302], "q = (1/2, 0, 1/2)": [77, 92, 92, 103, 107, 122, 126, 140, 159, 229, 231, 306], "q = (1/2, 0, 0)": [80, 91, 94, 102, 107, 118, 122, 143, 163, 227, 229, 300], "q = (0, 1/2, 0)": [85, 91, 98, 100, 106, 115, 134, 146, 147, 164, 260, 298]}, "dispersion_cm-1": {"(ζ, 0, 0)": {"ζ = 0": [0, 0, 0, 78, 81, 117, 138, 145, 154, 164, 213, 302], "ζ = 1/8*": [25, 32, 41, 81, 91, 116, 143, 144, 155, 169, 215, 302], "ζ = 1/4*": [49, 61, 77, 89, 99, 112, 139, 147, 160, 190, 221, 301], "ζ = 3/8*": [69, 83, 97, 99, 104, 109, 130, 145, 163, 216, 226, 300], "ζ = 1/2": [80, 91, 94, 102, 107, 118, 122, 143, 163, 227, 229, 300]}, "(0, ζ, 0)": {"ζ = 0": [0, 0, 0, 78, 81, 117, 138, 145, 154, 164, 213, 302], "ζ = 1/8*": [25, 30, 41, 79, 90, 117, 138, 147, 152, 163, 220, 301], "ζ = 1/4*": [50, 58, 72, 92, 102, 116, 140, 143, 154, 160, 237, 300], "ζ = 3/8*": [72, 81, 89, 103, 110, 113, 136, 144, 152, 162, 253, 298], "ζ = 1/2": [85, 91, 98, 100, 106, 115, 134, 146, 147, 164, 260, 298]}, "(0, 0, ζ)": {"ζ = 0": [0, 0, 0, 78, 81, 117, 138, 145, 154, 164, 213, 302], "ζ = 1/8*": [18, 18, 30, 77, 81, 117, 137, 145, 153, 164, 213, 303], "ζ = 1/4*": [35, 36, 58, 74, 79, 117, 135, 145, 152, 165, 213, 306], "ζ = 3/8*": [49, 51, 69, 73, 81, 113, 134, 145, 150, 165, 213, 309], "ζ = 1/2": [58, 61, 64, 68, 90, 110, 134, 145, 149, 165, 213, 311]}}, "density_of_states": {"bin_width_cm-1": 20, "percent_of_modes": [0, 1, 3, 11, 19, 16, 10, 15, 7, 1, 1, 6, 2, 0, 2, 7]}, "mean_frequency_cm-1": 140, "mean_frequency_by_element_cm-1": {"Y": 132, "Al": 215, "Te": 106}, "debye_temperature_of_the_mean_frequency_K": 268, "widest_gap_cm-1": 28, "branch_groups": [{"branches": 11, "range_cm-1": [0, 269], "kinetic_energy_percent": {"Te": 54, "Y": 27, "Al": 19}}, {"branches": 1, "range_cm-1": [297, 311], "kinetic_energy_percent": {"Al": 89}}], "zero_point_energy_meV_per_atom": 26.0, "vibrational_free_energy_meV_per_atom": {"50 K": 25, "100 K": 20, "200 K": -3, "298 K": -37, "600 K": -186, "1000 K": -442}, "vibrational_entropy_J_per_K_mol_atoms": {"50 K": 4.8, "100 K": 14.5, "200 K": 28.8, "298 K": 38.1, "600 K": 55.1, "1000 K": 67.7}, "isochoric_heat_capacity_J_per_K_mol_atoms": {"50 K": 9.7, "100 K": 17.9, "200 K": 22.6, "298 K": 23.8, "600 K": 24.7, "1000 K": 24.8}, "isochoric_specific_heat_at_298_K_J_per_g_K": 0.257, "mean_on_site_force_constant_N_per_m": {"Y": 100, "Al": 82, "Te": 96}, "rms_displacement_along_one_axis_at_298_K_Å": {"Y": 0.087, "Al": 0.11, "Te": 0.088}, "rms_displacement_along_one_axis_at_0_K_Å": {"Y": 0.04, "Al": 0.059, "Te": 0.038}, "rms_displacement_by_axis_at_298_K_Å": {"Y": {"a": 0.083, "b": 0.086, "c": 0.091}, "Al": {"a": 0.136, "b": 0.097, "c": 0.096}, "Te": {"a": 0.085, "b": 0.089, "c": 0.087}}}, "ground_state": {"method": "r²SCAN+rVV10", "program": "dft", "energy_above_hull_meV_per_atom": 85, "magnetic_order": "none"}, "notes_on_the_results": {"notes": ["With so small a gap the electrons are smeared by 0.15 eV, as a metal's are, which can put some of them across it.", "The zone's boundary is listed only where a wave doubles the cell. The softest mode there has 59% of its kinetic energy on Te and 33% on Y, and moves the atoms mostly along b. Y moves furthest.", "It's calculated as a metal, without LO–TO splitting, so if the real crystal has a gap, the top of each band of modes may be too low.", "The remaining notes are on the crystal's structure and ground state.", "In r²SCAN+rVV10, a gap as narrow as this crystal's is often half the real one, or less."]}, "run_times": {"this_property": ["r²SCAN+rVV10 single point, 65 runs: from 14 s (4 atoms, 1,440 k-points) to 1.7 min (8 atoms, 720 k-points) on 16 vCPUs, summing to 29 min.", "phonopy, phonon spectrum and thermal properties from given force constants (4 atoms): 1 s on 4 vCPUs (AMD EPYC).", "phonopy, phonon density of states from given force constants (4 atoms): 2 s on 4 vCPUs (AMD EPYC).", "phonopy, phonon dispersion from given force constants (4 atoms): 1 s on 4 vCPUs (AMD EPYC).", "Together these used 7.7 vCPU-hours."]}}